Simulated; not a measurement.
{"formula": "Tl2BeSnF6", "space_group": "P1", "property": "spin–orbit splittings at the band edges", "method": {"name": "r²SCAN with spin–orbit coupling", "program": "dft", "known_error": "In our tests on 11 semiconductors with no atom heavier than tellurium, r²SCAN's split-off energies were typically 5% under the measured ones (in Carrier and Wei, arXiv:cond-mat/0403409), while its gaps are usually too narrow, and its spin splittings have had only one test against measurement (Sakano et al., arXiv:1205.3005)."}, "notes": ["The bands, and so the gap, were made self-consistent with spin–orbit coupling, with no atom moved.", "Coordinates of k are in the reciprocal axes of the conventional cell.", "The remaining notes are on the crystal's structure and ground state.", "Without spin–orbit coupling, the gap in r²SCAN of a halide of Tl or Pb is typically about 10% too narrow.", "With spin–orbit coupling a gap in r²SCAN is usually too narrow, so it needn't be nearer the real one than the gap without."], "caution": "The crystal's structure or ground state is in some doubt; see the notes after the results.", "structure": {"cell": {"a": 5.704, "b": 5.237, "c": 6.969, "alpha": 110.6, "beta": 110.92, "gamma": 91.03}, "sites": [["Tl", "1a", 0, 0, 0], ["Tl", "1a", 0.2513, 0.8261, 0.5881], ["Be", "1a", 0.708, 0.5045, 1.0115], ["Sn", "1a", 0.6176, 1.2406, 0.3982], ["F", "1a", 0.5777, 0.3291, 1.0971], ["F", "1a", 0.5893, 0.76, 0.0003], ["F", "1a", 0.7184, 0.6634, 0.5478], ["F", "1a", 0.6913, 0.3049, 0.7755], ["F", "1a", 0.99, 0.2243, 0.4519], ["F", "1a", 0.9966, 0.5871, 0.1617]], "relaxed_in": "r²SCAN", "starting_structure": "a calculated one from the Alexandria database"}, "values": {"r²SCAN_gap_without_the_coupling_eV": 3.52, "r²SCAN_gap_with_the_coupling_eV": 3.27, "valence_top_at": "near k = (−0.5, 0.35, 0.33)", "conduction_bottom_at": "near k = (−0.47, 0.42, 0.32)", "valence_spin_splitting_meV": 6, "conduction_spin_splitting_meV": 210}, "ground_state": {"method": "r²SCAN", "program": "dft", "energy_above_hull_meV_per_atom": 38, "magnetic_order": "none"}, "notes_on_the_results": {"notes": ["Without the coupling, neither edge is a threefold level that lies clear of the other bands, so no split-off energy is given.", "Spins at the valence edge: the band's two branches lie 6.4 meV apart. The edge is a valley away from the k-points at which time reversal makes them meet, so it has no linear coefficient. Of such points the band comes nearest to the edge at the zone-boundary point k = (0.5, 0.5, −0.5), 73 meV lower, near which its branches part by 2αk, with α of 0.06 eV Å roughly along [3 −1 3], under 0.05 roughly along [3 2 0], and next to nothing at right angles to both.", "Spins at the conduction edge: the band's two branches lie 207 meV apart, with their spins roughly along [2 1 2]. The edge is a valley away from the k-points at which time reversal makes them meet, so it has no linear coefficient. Of such points the band comes nearest to the edge at the zone-boundary point k = (0.5, 0.5, −0.5), 96 meV higher, near which its branches part by 2αk, with α of 0.65 eV Å roughly along [0 3 2], 0.25 roughly along [2 −1 3], and next to nothing at right angles to both.", "The remaining notes are on the crystal's structure and ground state.", "The crystal's relaxation moved far from the starting structure."]}, "run_times": {"this_property": ["r²SCAN+SOC single point with band energies (10 atoms, 64 k-points, with a search for the band edges over many further k-points): 58 s on 16 vCPUs (Intel Xeon)."]}}